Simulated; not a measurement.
{"formula": "Ag2PbHgBr6", "space_group": "R3", "property": "electric field gradients and quadrupole couplings", "method": {"name": "r²SCAN+rVV10", "program": "dft", "known_error": "These runs use's own PAW data, which differ from the ground state's."}, "notes": ["The gradients are for atoms at rest. Vzz is the tensor's principal value of largest size. A coupling is the size of eQVzz/h, for the isotope's tabulated quadrupole moment Q (Stone, IAEA, INDC(NDS)-0833, 2021). A site's number counts its element's sites in the structure's order.", "Spin–orbit coupling is left out, which can move the gradients at and beside Pb and Hg. In our tests it moved some heavy elements' by next to nothing, and Bi's in Bi₂Se₃ by over half.", "We haven't compared a gradient at Pb and Hg with measurement, so the known error doesn't cover it.", "The remaining notes are on the crystal's structure and ground state.", "r²SCAN+rVV10 puts Cu's and Ag's filled d levels too high, so such a compound's gap is typically 1 to 2 eV too narrow, and can close."], "caution": "Some of these results are doubtful; see the notes after them.", "values": {"sites": {"Ag1": {"Vzz_1e21_V_per_m2": 1.23, "asymmetry": 0.0}, "Ag2": {"Vzz_1e21_V_per_m2": -0.55, "asymmetry": 0.0}, "Pb": {"Vzz_1e21_V_per_m2": 4.46, "asymmetry": 0.0}, "Hg": {"Vzz_1e21_V_per_m2": 2.88, "asymmetry": 0.0, "Vzz_axis": "along c", "isotope": "201Hg", "quadrupole_coupling_size_MHz": 26.9, "highest_NQR_line_MHz": 13.5}, "Br1": {"Vzz_1e21_V_per_m2": 20.4, "asymmetry": 0.78, "isotope": "79Br", "quadrupole_coupling_size_MHz": 152, "highest_NQR_line_MHz": 83.6}, "Br2": {"Vzz_1e21_V_per_m2": -13.3, "asymmetry": 0.92, "isotope": "79Br", "quadrupole_coupling_size_MHz": 99.6, "highest_NQR_line_MHz": 56.4}}}, "structure": {"cell": {"a": 7.178, "c": 19.753}, "sites": [["Ag", "3a", 0, 0, 0], ["Ag", "3a", 0, 0, 0.495], ["Pb", "3a", 0, 0, 0.1886], ["Hg", "3a", 0, 0, 0.6882], ["Br", "9b", 0.0045, 0.3299, 0.0874], ["Br", "9b", 0.0218, 0.7051, 0.5926]], "relaxed_in": "r²SCAN+rVV10", "starting_structure": "a calculated one from the Alexandria database"}, "ground_state": {"method": "r²SCAN+rVV10", "program": "dft", "energy_above_hull_meV_per_atom": 41, "magnetic_order": "none"}, "notes_on_the_results": {"notes": ["Where the asymmetry is near 1, Vzz's sign and axis say little."]}, "run_times": {"this_property": ["r²SCAN+rVV10 single point with electric field gradients (10 atoms, 162 k-points): 12 s on 4 vCPUs (Intel Xeon)."]}}